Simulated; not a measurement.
{"material": "amorphous Al₄₆Hf₃₂Si₂₂ oxide", "nominal_atomic_percent": {"Al": 16.61, "Hf": 11.55, "O": 63.9, "Si": 7.94}, "how_its_cells_were_made": "The learned potential PET-MAD-S 1.6 cooled 6 melts of about 99 atoms (starting temperature 4000 to 4400 K) at 88 to 97 K/ps, with its pressure corrected to DFT's, to 45% of their starting temperature, and then to 300 K in a few ps. VASP, in r²SCAN+rVV10 without spin, then relaxed each glass's atoms and volume at 0 K. Springs kept the hot anions from pairing. So fast a quench leaves more disorder than a real glass has, and the composition may really crystallise or unmix.", "cell": "Number 3 of 6. One cell's values scatter about the glass's.", "atoms_in_the_cell": {"Al": 18, "Hf": 11, "O": 65, "Si": 8}, "structure": {"method": "A learned potential's quench, last relaxed in r²SCAN+rVV10 by our DFT code.", "cubic_cell_side_angstrom": 10.892, "positions_angstrom": {"Al": [[6.02, 8.77, 2.58], [6.74, 0.43, 1.36], [5.78, 3.12, 0.52], [10.57, 0.19, 0.76], [8.96, 9.28, 6.44], [9.9, 0.12, 8.41], [6.77, 4.66, 9.25], [8.47, 2.1, 10.55], [6.36, 5.94, 1.18], [6.12, 7.77, 9.75], [2.18, 1.41, 3.58], [7.71, 2.08, 3.28], [7.06, 10.46, 9.18], [5.79, 5.53, 4.76], [3.66, 3.46, 9.37], [4.6, 0.16, 7.29], [2.11, 2.13, 0.5], [8.73, 6.21, 5.15]], "Hf": [[2.34, 5.93, 8.1], [3.36, 3.34, 6.03], [10.69, 3.44, 2.06], [9.33, 6.9, 2.1], [1.3, 0.13, 6.4], [1.26, 5.56, 0.04], [9.95, 6.19, 7.81], [0.8, 6.19, 4.96], [0.26, 3.14, 5.4], [3.44, 7.26, 2.67], [3.65, 4.1, 2.44]], "O": [[5.51, 7.24, 1.95], [7.39, 0.68, 10.61], [1.04, 3.57, 0.32], [2.57, 5.56, 1.73], [10.11, 10.15, 2.21], [10.5, 10.05, 6.92], [8.29, 10.3, 7.88], [7.46, 5.38, 4.43], [2.02, 7.27, 9.78], [9.09, 1.84, 8.89], [7.93, 5.75, 1.79], [5.42, 4.53, 1.5], [3.87, 6.93, 7.53], [2.36, 9.72, 5.38], [1.26, 0.6, 0.07], [9.25, 2.87, 3.33], [4.79, 1.85, 6.59], [5.36, 3.98, 5.58], [9.52, 7.81, 8.87], [4.35, 5.52, 3.7], [4.89, 10.22, 5.79], [6.54, 2.13, 1.83], [7.88, 0.35, 2.77], [4.55, 8.06, 10.3], [2.64, 9.83, 9.84], [0.74, 1.22, 4.63], [2.9, 0.16, 7.75], [5.69, 10.05, 1.51], [8.93, 9.87, 4.78], [6.22, 8.05, 8.06], [0.69, 0.63, 8.49], [3.09, 2.91, 4.02], [5.54, 0.01, 8.68], [1.79, 2.21, 6.5], [4.51, 8.79, 3.68], [6.11, 5.46, 7.83], [9.97, 6.86, 4.01], [9.95, 5.12, 5.95], [2.81, 1.9, 9.66], [10.6, 5.44, 1.44], [6.86, 1.99, 4.76], [9.83, 10.22, 10.13], [0.58, 4.32, 3.75], [2.64, 8.28, 1.18], [1.39, 2.06, 2.18], [2.89, 4.91, 9.97], [9.76, 7.97, 0.53], [8.63, 4.48, 8.34], [8.82, 7.49, 6.39], [7.14, 2.71, 7.3], [5.35, 3.5, 9.72], [2.03, 7.29, 4.01], [0.81, 6.86, 6.91], [7.5, 8.93, 10.18], [9.75, 1.81, 0.81], [3.44, 4.17, 7.79], [1.78, 4.68, 5.96], [6.61, 6.16, 10.33], [5.67, 6.97, 5.68], [7.51, 3.55, 10.63], [3.45, 0.28, 3.61], [3.82, 2.66, 0.98], [7.88, 8.63, 2.73], [9.71, 2.51, 6.58], [0.39, 5.39, 9.06]], "Si": [[8.82, 9.96, 3.2], [5.49, 6.86, 7.26], [2.11, 0.39, 9.32], [8.69, 2.96, 7.73], [6.15, 2.61, 6.03], [9.15, 8.68, 10.14], [3.82, 9.96, 4.64], [3.0, 8.41, 10.49]]}}, "density": {"method": "The volume that VASP's r²SCAN+rVV10 gave after the learned potential's quench.", "known_error": "It was 4% from the measured density (root mean square) in 45 oxide glasses and dense films.", "g_per_cm3": 4.77}, "thermal_conductivity": {"method": "Calculated by the harmonic theory of Allen and Feldman, in r²SCAN+rVV10 without spin, by our plane-wave PAW DFT code. That relaxed the cell's atoms again at its volume, to 0.003 eV/Å, and found its force constants by perturbation theory, at 500 eV and Γ. They were interpolated to 4×4×4 wavevectors, with the long-ranged forces of the Born charges. A mode's diffusivity sums its couplings to the others by the heat flux, and we gave that sum's delta function a Gaussian's standard deviation of 1.4 meV, which is four spacings of the lower half of the modes. The modes have Bose–Einstein statistics, and the structure is frozen at every temperature. Anharmonicity, the long free paths of sound waves, any electrons' heat and a film's interfaces are left out.", "known_error": "It usually reads low, and it failed its check on films. For about 55 bulk oxide glasses at room temperature, it gave a median 0.8 of the measured value, and 0.65 to 1.1 for eight in ten. About a quarter of those were measured as diffusivities, which we multiplied by our own heat capacities. For 19 oxide and nitride films the median was 0.8 too, but that range was 0.5 to 1.6, and it predicted the changes between one laboratory's films no better than assuming none. In–Zn and In–Ga–Zn oxides read 0.45 to 0.75, and no oxide of Hf or Zr could be checked. Other temperatures are nearly unchecked, and the cold values can be much lower still, as Si₃N₄'s was at 100 K.", "cautions": ["Some of these results are doubtful; see the notes after them."], "at_300_k_w_per_m_k": 0.785, "along_x_y_and_z_at_300_k_w_per_m_k": [0.729, 0.715, 0.91], "by_temperature_w_per_m_k": {"100 K": 0.349, "150 K": 0.507, "200 K": 0.627, "250 K": 0.717, "300 K": 0.785, "400 K": 0.875, "500 K": 0.928, "600 K": 0.961}, "notes_on_the_results": {"cautions": ["In this cell, some interpolated modes away from Γ are imaginary, and are left out."]}}, "dielectric_response": {"method": "Perturbation theory in r²SCAN+rVV10 by our DFT code, on a shifted 2×2×2 mesh, with the ions' part from the harmonic modes at Γ. One soft mode can dominate that part in a cell.", "known_error": "These weren't themselves checked against measurements. In 356 oxide cells both constants were a median 2% above those of a method in VASP, whose static constant erred by about 25% against measured oxides. That one was 1.6 to 1.8 times too high for five of nine films with much La or Zr, and only 0.4 to 0.6 of the four highest measured constants, those of Nb₂O₅, SrTa₂O₆, LaLuO₃ and a bismuth borate.", "electronic_dielectric_constant": 3.0, "static_dielectric_constant": 12.8, "mean_born_charges_e": {"Al": 2.8, "Hf": 4.42, "O": -1.94, "Si": 3.44}}, "run_times": ["r²SCAN+rVV10 relaxation, perturbation theory with a field and Allen–Feldman sums in our DFT code (102 atoms): 562 s on 16 vCPUs (AMD EPYC)."]}